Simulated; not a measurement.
{"formula": "Rb4P2S6·6H2O", "space_group": "P2_1/c", "property": "band gap", "method": {"name": "HSE06, without phonons or spin–orbit coupling, but for the values that name the coupling", "program": "dft", "known_error": "In our tests on crystals other than halides to which it gave 4 to 6 eV, HSE06 missed 14 measured band gaps by 0.4 eV on average, nearly always too narrow, and 28 edges of absorption by as much, either way."}, "notes": ["HSE06's band edges were sought on its k-mesh, at points where the ground state's bands lie at or near their edges, and where its own levels pointed to a narrower gap. So a place that symmetry doesn't fix is usually taken from those bands, and is only rough.", "Coordinates of k are in the reciprocal axes of the conventional cell."], "values": {"band_gap_eV": 4.55, "gap_type": "indirect, but nearly direct", "valence_top_at": "Γ", "conduction_bottom_at": "near k = (0.2, 0, 0.31)", "least_direct_gap_eV": 4.58, "least_direct_gap_at": "near k = (0.2, 0, 0.31)", "band_gap_with_spin_orbit_eV": 4.55}, "structure": {"cell": {"a": 9.101, "b": 12.833, "c": 9.164, "beta": 114.94}, "sites": [["Rb", "4e", 0.1077, 0.1881, 0.1766], ["Rb", "4e", 0.3516, 0.6343, 0.8984], ["H", "4e", 0.2214, 0.5507, 0.4722], ["H", "4e", 0.3734, 0.6238, 0.5455], ["H", "4e", 0.3956, 0.0304, 0.1647], ["H", "4e", 0.3796, 0.1553, 0.8321], ["H", "4e", 0.4121, 0.158, 0.0141], ["H", "4e", 0.4565, 0.605, 0.2532], ["P", "4e", 0.1127, 0.5007, 0.1179], ["O", "4e", 0.2951, 0.5848, 0.5718], ["O", "4e", 0.4253, 0.1023, 0.2036], ["O", "4e", 0.4432, 0.1904, 0.9345], ["S", "4e", 0.0466, 0.0585, 0.7867], ["S", "4e", 0.1819, 0.652, 0.1584], ["S", "4e", 0.2728, 0.0914, 0.5773]], "relaxed_in": "r²SCAN", "starting_structure": "a calculated one from the Materials Project"}, "ground_state": {"method": "r²SCAN", "program": "dft", "energy_above_hull_meV_per_atom": 6, "band_gap_eV": 3.83, "magnetic_order": "none"}, "notes_on_the_results": {"notes": ["Spin–orbit coupling doesn't change the gap in r²SCAN on this structure, and so is taken not to change HSE06's."]}, "run_times": {"this_property": ["HSE06 single point with band energies (60 atoms, 4 k-points, bands at 6 k-points): 30 s on 32 vCPUs (AMD EPYC).", "r²SCAN+SOC single point with band energies (60 atoms, 12 k-points, with a search for the band edges over many further k-points): 35 s on 16 vCPUs (AMD EPYC).", "Together these used 25 vCPU-minutes.", "Of these, the runs added for a study of the band edges with spin–orbit coupling (methods run: r²SCAN+SOC) used 9.3 vCPU-minutes.", "A calculation may also rest on runs that weren't added for it."]}}